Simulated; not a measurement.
{"formula": "Sc5Ir4Zn", "space_group": "P4/mmm", "property": "Bader charges", "method": {"name": "r²SCAN, with Bader's analysis of the density", "program": "our DFT code", "known_error": "In our tests on over 100 crystals, our DFT code's and VASP's mean charges of an element differed by 0.01 e in the median, and by about 0.3 e at most, in perchlorates, where our DFT code's match a calculation with all the electrons."}, "notes": ["Sites are numbered by element in the order of the structure's list, and are given only where an element's atoms differ by 0.05 e or more.", "A Bader charge is not an oxidation state: in a salt it's usually smaller, and in an alloy it also counts how the atoms share the space.", "Our own script averages the atoms' charges, and gives any maximum of the density on a bond between two like atoms of a non-metal or metalloid to those atoms.", "Electrons between the atoms, as in an electride, count as an atom's unless the density has a maximum there.", "The values leave out spin–orbit coupling."], "values": {"mean_charges_e": {"Sc": 1.61, "Ir": -1.73, "Zn": -1.1}, "charges_of_unlike_sites_e": {"Sc1": 1.63, "Sc2": 1.64, "Sc3": 1.56, "Ir1": -1.67, "Ir2": -1.8}, "mean_basin_volumes_Å3": {"Sc": 9.9, "Ir": 24.4, "Zn": 21.9}}, "structure": {"cell": {"a": 3.199, "c": 16.519}, "sites": [["Sc", "1a", 0, 0, 0], ["Sc", "2g", 0, 0, 0.1964], ["Sc", "2g", 0, 0, 0.3932], ["Ir", "2h", 0.5, 0.5, 0.0985], ["Ir", "2h", 0.5, 0.5, 0.2967], ["Zn", "1d", 0.5, 0.5, 0.5]], "relaxed_in": "r²SCAN", "starting_structure": "a calculated one from the Alexandria database"}, "ground_state": {"method": "r²SCAN", "program": "our DFT code", "energy_above_hull_meV_per_atom": 2, "magnetic_order": "none"}, "run_times": {"this_property": ["Our DFT code, r²SCAN single point with Bader charges (10 atoms, 484 k-points): 25 s on 4 vCPUs (AMD EPYC)."]}}